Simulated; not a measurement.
{"series": "Water molecules in amorphous In–Ga–Zn oxides with In:Ga = 3:1", "what_changes": "Zn's share of the cations, and the rate of cooling where the members' names differ in it", "about": "These values are gathered from the members' own records, and the series may have further members that aren't given here. A pair of members is compared in the methods that have both. The methods disagree on it if two put it in opposite orders, each by more than any stated margin, and it's otherwise too close to tell if one is within that margin. Signs are counted likewise. A percentage is null where the mean size is within the margin. Agreement between methods doesn't show that they're right.", "quantities": [{"quantity": "the mean over sites of the formation energy at charge 0, as two hydroxyls, in eV", "methods_and_checks": ["Plane-wave PAW DFT in our DFT code, in periodic amorphous cells of about 72 metal atoms that a learned potential quenched and r²SCAN relaxed. r²SCAN found the structures, and the hybrids are single points there. DD-PBE0 has 1/ε∞ of exact exchange, and HISS is a double range-separated hybrid. Each site is an O that was chosen beside its cell's widest void. \"HSE06, relaxed\" is no single point, but has each structure converged again in HSE06. At each charge DFT relaxed starting structures about the site. Where a first round of those gave a form of the wanted sort, with an even number of electrons, a learned potential proposed more. The lowest form of that sort was taken, which needn't be the lowest in the cell. Where hops were searched, it then settled, step by step, into any lower minimum that it reaches with its charge kept, either over less than 0.2 eV or, if that minimum is no hop away, by a way no higher than its lowest hop. The film wasn't annealed about it. Only the neutral molecule was searched, whole or split into two hydroxyls. For those, each H in turn was also tried on every O within 6 Å of the chosen one, so they needn't be neighbours. The first starts lay within about 3.5 Å of the chosen O, and were followed wherever they relaxed to. No dispersion correction was added, which would lower a molecule's energy in the film. Its turning and rattling are treated as harmonic vibrations, which is crude in a wide void. A formation energy counts from the free molecule at rest. A site that has no such form, as one that traps nothing, has no value. Two sites that lead to one form count once. The methods share their sites, so they can agree on a difference that is only the sites' scatter. At 30 sites of ten such defects in three compositions, r²SCAN's search was repeated with up to twice the starts and other random shakes. Of their 55 forms, 51 kept their energy within 0.05 eV. The other four differed by 0.3 to 0.5 eV (20 to 35% of r²SCAN's mean gap), two each way, so a search can miss a lower form. In cells four times as large, relaxed again in r²SCAN at the lower cutoff and with no new search, 55 formation energies moved by 0.13 eV, and 39 levels by 0.12 (root mean squares; both about 9% of that gap). Those of charged added O, of two holes and of two trapped electrons moved by up to 0.5. At the same structures, 16 r²SCAN levels differed in VASP by 0.04 eV, and 47 formation energies by 0.08 (root mean squares; 3 and 6% of that gap). No energy or level of this defect in an amorphous film was compared with a measurement, so those and their trends with composition are unchecked. In crystals, the enthalpies of making Zn(OH)₂, GaOOH and In(OH)₃ from their metals' oxides and water vapour were compared with measured ones, at 298 K and with r²SCAN's harmonic modes. HSE06's were 20% off (0.14 eV for each H₂O; a root mean square), within our bar of 0.2 eV, DD-PBE0's 19%, HISS's 18% and r²SCAN's 6%. HSE06's changes between metals were off by 97% of the measured changes (0.2 eV), which misses our bar of 50%, mostly as it binds GaOOH's water too weakly. The other hybrids' were about as far off, and r²SCAN's by 25%."], "members": [{"member": "In:Ga:Zn = 3:1:0, cooled at 10 K/ps", "note": "Over 8 of 8 sites, with a standard error of about 0.12.", "r²SCAN": -1.15, "HSE06": -0.86, "DD-PBE0": -0.89, "HISS": -1.08, "HSE06, relaxed": -0.87}, {"member": "In:Ga:Zn = 3:1:1, cooled at 10 K/ps", "note": "Over 8 of 8 sites, with a standard error of about 0.09.", "r²SCAN": -1.17, "HSE06": -0.9, "DD-PBE0": -0.93, "HISS": -1.12, "HSE06, relaxed": -0.9}, {"member": "In:Ga:Zn = 3:1:2, cooled at 10 K/ps", "note": "Over 7 of 7 sites, with a standard error of about 0.18.", "r²SCAN": -1.25, "HSE06": -0.96, "DD-PBE0": -0.99, "HISS": -1.16, "HSE06, relaxed": -0.95}], "agreement": {"margin": 0.26, "all methods": {"on_each_member's_sign": {"agree": 3, "disagree": 0}, "on_each_pair's_order": {"agree": 0, "disagree": 0, "too_close_to_tell": 3}}, "HSE06 against r²SCAN": {"on_each_member's_sign": {"agree": 3, "disagree": 0}, "on_each_pair's_order": {"agree": 0, "disagree": 0, "too_close_to_tell": 3}, "mean_difference": 0.283, "mean_absolute_difference_as_percent_of_the_mean_size": 23.8, "mean_absolute_difference_in_changes_between_members_as_percent_of_their_mean_size": null}, "DD-PBE0 against r²SCAN": {"on_each_member's_sign": {"agree": 3, "disagree": 0}, "on_each_pair's_order": {"agree": 0, "disagree": 0, "too_close_to_tell": 3}, "mean_difference": 0.253, "mean_absolute_difference_as_percent_of_the_mean_size": 21.3, "mean_absolute_difference_in_changes_between_members_as_percent_of_their_mean_size": null}, "HISS against r²SCAN": {"on_each_member's_sign": {"agree": 3, "disagree": 0}, "on_each_pair's_order": {"agree": 0, "disagree": 0, "too_close_to_tell": 3}, "mean_difference": 0.07, "mean_absolute_difference_as_percent_of_the_mean_size": 5.9, "mean_absolute_difference_in_changes_between_members_as_percent_of_their_mean_size": null}, "HSE06, relaxed against r²SCAN": {"on_each_member's_sign": {"agree": 3, "disagree": 0}, "on_each_pair's_order": {"agree": 0, "disagree": 0, "too_close_to_tell": 3}, "mean_difference": 0.283, "mean_absolute_difference_as_percent_of_the_mean_size": 23.8, "mean_absolute_difference_in_changes_between_members_as_percent_of_their_mean_size": null}}}, {"quantity": "the mean over sites of the formation energy at charge 0, as a whole molecule, in eV", "methods_and_checks": ["Plane-wave PAW DFT in our DFT code, in periodic amorphous cells of about 72 metal atoms that a learned potential quenched and r²SCAN relaxed. r²SCAN found the structures, and the hybrids are single points there. DD-PBE0 has 1/ε∞ of exact exchange, and HISS is a double range-separated hybrid. Each site is an O that was chosen beside its cell's widest void. \"HSE06, relaxed\" is no single point, but has each structure converged again in HSE06. At each charge DFT relaxed starting structures about the site. Where a first round of those gave a form of the wanted sort, with an even number of electrons, a learned potential proposed more. The lowest form of that sort was taken, which needn't be the lowest in the cell. Where hops were searched, it then settled, step by step, into any lower minimum that it reaches with its charge kept, either over less than 0.2 eV or, if that minimum is no hop away, by a way no higher than its lowest hop. The film wasn't annealed about it. Only the neutral molecule was searched, whole or split into two hydroxyls. For those, each H in turn was also tried on every O within 6 Å of the chosen one, so they needn't be neighbours. The first starts lay within about 3.5 Å of the chosen O, and were followed wherever they relaxed to. No dispersion correction was added, which would lower a molecule's energy in the film. Its turning and rattling are treated as harmonic vibrations, which is crude in a wide void. A formation energy counts from the free molecule at rest. A site that has no such form, as one that traps nothing, has no value. Two sites that lead to one form count once. The methods share their sites, so they can agree on a difference that is only the sites' scatter. At 30 sites of ten such defects in three compositions, r²SCAN's search was repeated with up to twice the starts and other random shakes. Of their 55 forms, 51 kept their energy within 0.05 eV. The other four differed by 0.3 to 0.5 eV (20 to 35% of r²SCAN's mean gap), two each way, so a search can miss a lower form. In cells four times as large, relaxed again in r²SCAN at the lower cutoff and with no new search, 55 formation energies moved by 0.13 eV, and 39 levels by 0.12 (root mean squares; both about 9% of that gap). Those of charged added O, of two holes and of two trapped electrons moved by up to 0.5. At the same structures, 16 r²SCAN levels differed in VASP by 0.04 eV, and 47 formation energies by 0.08 (root mean squares; 3 and 6% of that gap). No energy or level of this defect in an amorphous film was compared with a measurement, so those and their trends with composition are unchecked. In crystals, the enthalpies of making Zn(OH)₂, GaOOH and In(OH)₃ from their metals' oxides and water vapour were compared with measured ones, at 298 K and with r²SCAN's harmonic modes. HSE06's were 20% off (0.14 eV for each H₂O; a root mean square), within our bar of 0.2 eV, DD-PBE0's 19%, HISS's 18% and r²SCAN's 6%. HSE06's changes between metals were off by 97% of the measured changes (0.2 eV), which misses our bar of 50%, mostly as it binds GaOOH's water too weakly. The other hybrids' were about as far off, and r²SCAN's by 25%."], "members": [{"member": "In:Ga:Zn = 3:1:0, cooled at 10 K/ps", "note": "Over 8 of 8 sites, with a standard error of about 0.09.", "r²SCAN": -0.54, "HSE06": -0.22, "DD-PBE0": -0.24, "HISS": -0.35, "HSE06, relaxed": -0.22}, {"member": "In:Ga:Zn = 3:1:1, cooled at 10 K/ps", "note": "Over 8 of 8 sites, with a standard error of about 0.10.", "r²SCAN": -0.74, "HSE06": -0.42, "DD-PBE0": -0.44, "HISS": -0.5, "HSE06, relaxed": -0.42}, {"member": "In:Ga:Zn = 3:1:2, cooled at 10 K/ps", "note": "Over 7 of 7 sites, with a standard error of about 0.09.", "r²SCAN": -0.62, "HSE06": -0.3, "DD-PBE0": -0.32, "HISS": -0.39, "HSE06, relaxed": -0.29}], "agreement": {"margin": 0.14, "all methods": {"on_each_member's_sign": {"agree": 3, "disagree": 0}, "on_each_pair's_order": {"agree": 1, "disagree": 0, "too_close_to_tell": 2}}, "HSE06 against r²SCAN": {"on_each_member's_sign": {"agree": 3, "disagree": 0}, "on_each_pair's_order": {"agree": 1, "disagree": 0, "too_close_to_tell": 2}, "mean_difference": 0.32, "mean_absolute_difference_as_percent_of_the_mean_size": 50.5, "mean_absolute_difference_in_changes_between_members_as_percent_of_their_mean_size": null}, "DD-PBE0 against r²SCAN": {"on_each_member's_sign": {"agree": 3, "disagree": 0}, "on_each_pair's_order": {"agree": 1, "disagree": 0, "too_close_to_tell": 2}, "mean_difference": 0.3, "mean_absolute_difference_as_percent_of_the_mean_size": 47.4, "mean_absolute_difference_in_changes_between_members_as_percent_of_their_mean_size": null}, "HISS against r²SCAN": {"on_each_member's_sign": {"agree": 3, "disagree": 0}, "on_each_pair's_order": {"agree": 1, "disagree": 0, "too_close_to_tell": 2}, "mean_difference": 0.22, "mean_absolute_difference_as_percent_of_the_mean_size": 34.7, "mean_absolute_difference_in_changes_between_members_as_percent_of_their_mean_size": null}, "HSE06, relaxed against r²SCAN": {"on_each_member's_sign": {"agree": 3, "disagree": 0}, "on_each_pair's_order": {"agree": 1, "disagree": 0, "too_close_to_tell": 2}, "mean_difference": 0.323, "mean_absolute_difference_as_percent_of_the_mean_size": 51.1, "mean_absolute_difference_in_changes_between_members_as_percent_of_their_mean_size": null}}}, {"quantity": "the mean over sites of the energy of the lowest two hydroxyls over the lowest whole molecule's, in eV", "methods_and_checks": ["Plane-wave PAW DFT in our DFT code, in periodic amorphous cells of about 72 metal atoms that a learned potential quenched and r²SCAN relaxed. r²SCAN found the structures, and the hybrids are single points there. DD-PBE0 has 1/ε∞ of exact exchange, and HISS is a double range-separated hybrid. Each site is an O that was chosen beside its cell's widest void. \"HSE06, relaxed\" is no single point, but has each structure converged again in HSE06. At each charge DFT relaxed starting structures about the site. Where a first round of those gave a form of the wanted sort, with an even number of electrons, a learned potential proposed more. The lowest form of that sort was taken, which needn't be the lowest in the cell. Where hops were searched, it then settled, step by step, into any lower minimum that it reaches with its charge kept, either over less than 0.2 eV or, if that minimum is no hop away, by a way no higher than its lowest hop. The film wasn't annealed about it. Only the neutral molecule was searched, whole or split into two hydroxyls. For those, each H in turn was also tried on every O within 6 Å of the chosen one, so they needn't be neighbours. The first starts lay within about 3.5 Å of the chosen O, and were followed wherever they relaxed to. No dispersion correction was added, which would lower a molecule's energy in the film. Its turning and rattling are treated as harmonic vibrations, which is crude in a wide void. A formation energy counts from the free molecule at rest. A site that has no such form, as one that traps nothing, has no value. Two sites that lead to one form count once. The methods share their sites, so they can agree on a difference that is only the sites' scatter. At 30 sites of ten such defects in three compositions, r²SCAN's search was repeated with up to twice the starts and other random shakes. Of their 55 forms, 51 kept their energy within 0.05 eV. The other four differed by 0.3 to 0.5 eV (20 to 35% of r²SCAN's mean gap), two each way, so a search can miss a lower form. In cells four times as large, relaxed again in r²SCAN at the lower cutoff and with no new search, 55 formation energies moved by 0.13 eV, and 39 levels by 0.12 (root mean squares; both about 9% of that gap). Those of charged added O, of two holes and of two trapped electrons moved by up to 0.5. At the same structures, 16 r²SCAN levels differed in VASP by 0.04 eV, and 47 formation energies by 0.08 (root mean squares; 3 and 6% of that gap). No energy or level of this defect in an amorphous film was compared with a measurement, so those and their trends with composition are unchecked. In crystals, the enthalpies of making Zn(OH)₂, GaOOH and In(OH)₃ from their metals' oxides and water vapour were compared with measured ones, at 298 K and with r²SCAN's harmonic modes. HSE06's were 20% off (0.14 eV for each H₂O; a root mean square), within our bar of 0.2 eV, DD-PBE0's 19%, HISS's 18% and r²SCAN's 6%. HSE06's changes between metals were off by 97% of the measured changes (0.2 eV), which misses our bar of 50%, mostly as it binds GaOOH's water too weakly. The other hybrids' were about as far off, and r²SCAN's by 25%."], "members": [{"member": "In:Ga:Zn = 3:1:0, cooled at 10 K/ps", "note": "Over 8 of 8 sites, with a standard error of about 0.15.", "r²SCAN": -0.61, "HSE06": -0.64, "DD-PBE0": -0.65, "HISS": -0.73, "HSE06, relaxed": -0.65}, {"member": "In:Ga:Zn = 3:1:1, cooled at 10 K/ps", "note": "Over 8 of 8 sites, with a standard error of about 0.11.", "r²SCAN": -0.43, "HSE06": -0.48, "DD-PBE0": -0.5, "HISS": -0.61, "HSE06, relaxed": -0.48}, {"member": "In:Ga:Zn = 3:1:2, cooled at 10 K/ps", "note": "Over 7 of 7 sites, with a standard error of about 0.18.", "r²SCAN": -0.63, "HSE06": -0.67, "DD-PBE0": -0.68, "HISS": -0.77, "HSE06, relaxed": -0.66}], "agreement": {"margin": 0.25, "all methods": {"on_each_member's_sign": {"agree": 3, "disagree": 0}, "on_each_pair's_order": {"agree": 0, "disagree": 0, "too_close_to_tell": 3}}, "HSE06 against r²SCAN": {"on_each_member's_sign": {"agree": 3, "disagree": 0}, "on_each_pair's_order": {"agree": 0, "disagree": 0, "too_close_to_tell": 3}, "mean_difference": -0.04, "mean_absolute_difference_as_percent_of_the_mean_size": 7.2, "mean_absolute_difference_in_changes_between_members_as_percent_of_their_mean_size": null}, "DD-PBE0 against r²SCAN": {"on_each_member's_sign": {"agree": 3, "disagree": 0}, "on_each_pair's_order": {"agree": 0, "disagree": 0, "too_close_to_tell": 3}, "mean_difference": -0.0533, "mean_absolute_difference_as_percent_of_the_mean_size": 9.6, "mean_absolute_difference_in_changes_between_members_as_percent_of_their_mean_size": null}, "HISS against r²SCAN": {"on_each_member's_sign": {"agree": 3, "disagree": 0}, "on_each_pair's_order": {"agree": 0, "disagree": 0, "too_close_to_tell": 3}, "mean_difference": -0.147, "mean_absolute_difference_as_percent_of_the_mean_size": 26.3, "mean_absolute_difference_in_changes_between_members_as_percent_of_their_mean_size": null}, "HSE06, relaxed against r²SCAN": {"on_each_member's_sign": {"agree": 3, "disagree": 0}, "on_each_pair's_order": {"agree": 0, "disagree": 0, "too_close_to_tell": 3}, "mean_difference": -0.04, "mean_absolute_difference_as_percent_of_the_mean_size": 7.2, "mean_absolute_difference_in_changes_between_members_as_percent_of_their_mean_size": null}}}]}